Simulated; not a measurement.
{"formula": "Ag2NiV2Te6", "space_group": "P-1", "property": "orbital make-up of the electronic states", "method": {"name": "r²SCAN+rVV10, with Löwdin's projections of the states", "program": "our DFT code", "known_error": "In our tests on 61 crystals, our DFT code and VASP agreed within 0.05 eV on a centre and 1 point on a share nine times in ten, but another choice of orbitals often changes a share by 10 to 60% of itself, and typically moves a centre by 0.1 eV, or by 0.3 for an early metal's d and 0.7 for a metal's p."}, "notes": ["Our DFT code projects the states on free atoms' orbitals, made orthogonal by Löwdin's method, and our own script averages over energy, so counts and shares are approximate.", "A shell's centre is the mean energy of the middle 80% of its filled states, over all its element's atoms, and its marks are the means around their 10% and 90% points. Its count includes its share of the bonds, so a formally empty shell has one too.", "Energies are from the Fermi level, and states are counted down to −12 eV, or −17 for V 3d, Te 5s and Te 5p. A shell may have gaps between its marks, so its centre is a mean and needn't be a level. Weight in a distant band can pull a mark far out, and the centre too.", "Densities of states are of both spins, and are converged to about 5%, except beside narrow peaks and in dips. Those at the Fermi level are averaged over about 0.1 eV, so beside a steep edge they take in its tail.", "The rest of the states lies in shells that aren't named, such as most elements' outer s, or in no orbital, as between the atoms. Most metals' empty p shells aren't projected on, so their neighbours' counts and shares take in part of that weight.", "These states are calculated without spin–orbit coupling, which would split Te 5p.", "The remaining notes are on the crystal's structure and ground state.", "A non-collinear magnetic order, of which none was calculated, may be lower.", "r²SCAN+rVV10 can give a metal moments that are too large, or that the real one lacks, and can choose the wrong order."], "caution": "The crystal's structure or ground state is in some doubt; see the notes after the results.", "values": {"filled_shells": {"Ag 4d": {"electrons_per_atom": 9.9, "centre_eV": -4.3, "lower_mark_eV": -5.2, "upper_mark_eV": -3.1}, "Ni 3d": {"electrons_per_atom": 8.8, "centre_eV": -2.48, "lower_mark_eV": -3.8, "upper_mark_eV": -1.4}, "V 3d": {"electrons_per_atom": 3.9, "centre_eV": -1.4, "lower_mark_eV": -4.0, "upper_mark_eV": -0.3}, "Te 5s": {"electrons_per_atom": 1.8, "centre_eV": -11.42, "lower_mark_eV": -12.4, "upper_mark_eV": -8.6}, "Te 5p": {"electrons_per_atom": 4.4, "centre_eV": -3.03, "lower_mark_eV": -5.3, "upper_mark_eV": -1.0}}, "mean_states_per_eV_per_atom_in_ranges_from_the_fermi_level": {"−1.5 to 0 eV": 0.67, "−0.3 to 0 eV": 0.32, "0 to 0.3 eV": 0.22, "0 to 1.5 eV": 0.39}, "shares_at_the_fermi_level_percent": {"Te 5p": 49, "V 3d": 40, "Ni 3d": 4, "Te 5s": 1, "Ag 4d": 1, "the rest": 5}}, "structure": {"cell": {"a": 6.497, "b": 6.551, "c": 7.682, "alpha": 88.9, "beta": 88.39, "gamma": 62.74}, "sites": [["Ag", "2i", 0.2245, 0.0405, 0.4786], ["Ni", "1a", 0, 0, 0], ["V", "2i", 0.3439, 0.3572, 0.9974], ["Te", "2i", 0.0053, 0.3134, 0.1979], ["Te", "2i", 0.2981, 0.6928, 0.2148], ["Te", "2i", 0.334, 0.0037, 0.8139]], "relaxed_in": "r²SCAN+rVV10", "starting_structure": "a calculated one from the Alexandria database"}, "ground_state": {"method": "r²SCAN+rVV10", "program": "our DFT code", "energy_above_hull_meV_per_atom": 125, "magnetic_order": "antiferromagnetic", "kind_of_order_is_decided_in_this_method": false}, "notes_on_the_results": {"notes": ["Within 1.5 eV of the Fermi level the density of states, per eV and atom and averaged over about 0.1 eV, is highest (1.08) at the lower end of that range. Within 1.5 eV of the Fermi level it is lowest (0.027) at +1.25 eV.", "The remaining notes are on the crystal's structure and ground state.", "The crystal's relaxation began in space group C2/m with 11 atoms in the primitive cell, and didn't keep that symmetry.", "The magnetic order is undecided, since the lowest states are too close to rank with confidence.", "Spin–orbit coupling takes the ground state's density of states at the Fermi level from 0.21 to 0.25 per eV per atom."]}, "run_times": {"this_property": ["Our DFT code, r²SCAN+rVV10 single point with density of states (22 atoms, 96 k-points, 616-point k-mesh for the density of states, spin-polarised): 6.2 min on 16 vCPUs (AMD EPYC)."]}}